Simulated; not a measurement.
{"film": "amorphous In–Zn oxide (In:Zn = 1:1)", "defect": "one added H", "method": "Plane-wave PAW DFT in VASP 6.6.1, with the potentials In_d, Ga_d_GW, Zn, O and H, at 450 eV, in a periodic amorphous cell of about 72 metal atoms, made self-consistent at the one k-point (¼, ¼, ¼). Each run begins with a rough one in PBEsol, which in a charged cell gives a BRMIX warning, as it starts from neutral atoms. Every run is a single point at a structure that r²SCAN relaxed in our DFT code, in a cell that a learned potential had quenched. A defect's structure is a minimum from a search about one site. It needn't be the lowest there, nor its charge the stable one. The cell has one defect for about 100 O, and a uniform background cancels any charge. Its O are matched to the perfect film's by the least movement, which also names any vacant site, and a distance from the defect is from the nearest of that site and its H. r²SCAN and LAK are meta-GGAs, and HSE06 is a screened hybrid. A shift is a core electron's binding energy, as XPS sees it, less its element's mean in the perfect cell. An initial-state shift has no hole, and is that of the depth of r²SCAN's 1s level, for the metals too. A shift with the hole comes from the cost in total energy of taking an electron from one atom's O 1s, In 3d, Ga 2p or Zn 2p shell and out of the cell, while the valence electrons relax, without spin, and the atoms and the other core electrons are held. That cost less the 1s level's depth is set against its mean over eight O, or two atoms of that metal, drawn at random from the perfect cell, and the difference is added to the initial-state shift. A defect's cell is aligned with the perfect one on the levels of the half of the atoms that lie furthest from the defect. The atoms described are any hydroxyl's O, the nearest metal to any H on metal and, where electrons are trapped, the nearby metal or pair of metals whose spheres gain most s electrons in r²SCAN. Beside an H, those must also match the metals that hold the electrons in our DFT code. If that leaves no O or no metal, the most changed one is added, which is that within 4 Å whose 1s level the defect moves most, up or down. In, Ga and Zn count as bonded to O within 2.65, 2.35 and 2.5 Å, and to H within 2.45, 2.2 and 2.25, and H to O within 1.3.", "film's_making": "The film is modelled by 7 cubic, periodic and stoichiometric cells of 162 atoms, with no surface and no hydrogen of their own. A learned potential cooled each from a melt, at 10 K/ps from 1,900 to 700 K, at no pressure. 5 more of this film's cells were dropped for beginning to crystallise. r²SCAN relaxed the cells to zero pressure, though a cube keeps a shear stress of about 1 GPa, and aged them: it put a vacancy (neutral, and +2) or a proton at each O, or a hydride beside each metal atom, relaxed, undid that and relaxed again, and kept any form that was over 0.04 eV lower with no O–O or metal–metal bond. A wider search can still find lower ones. A sputtered or ALD film isn't made so, and its structure may differ.", "known_errors": "An initial-state shift can have the wrong sign beside a defect: in our first 450 or so defects, r²SCAN's hole added 0.4 to 1.0 eV at a hydroxyl, and took 0.3 to 1.0 eV from a metal with trapped electrons, 0.2 ± 0.1 from a hydride's metal and 0.1 ± 0.2 from an O beside a vacancy. Beside a charged defect that was alone, with no free carriers, the shifts would be roughly 0.2 eV higher for each positive charge and lower for each negative one, which can be 100% of them, and that isn't added. The few drawn atoms leave the zero of the shifts with a hole unsure by about 0.04 eV, or 8% of a shift of 0.5 eV. In five defects' cells, a cutoff of 600 eV or four k-points moved r²SCAN's shifts by at most 0.01 eV, or 2% of their mean size. Between gases, such shifts were within about 5% of those of PySCF with all electrons, though each metal had only two or three gases. No larger cell was tried, and no second code has repeated a film.", "lab_check": "Against hydroxyls' measured O 1s shifts in eight crystalline hydroxides and oxyhydroxides, r²SCAN's were 14% (0.16 eV) off on average, mostly too small, which passes our bar of 25%. LAK's and HSE06's were 12% off. In amorphous InGaZnO₄, ZnGa₂O₄ and ZnAl₂O₄, seven separations of O 1s from a metal's line, less the same in that metal's own oxide, were 92% (0.23 eV) off in r²SCAN, which misses that bar, though the sources themselves scatter by 0.1 to 0.3 eV. The shifts of metal–metal bonds in GaSe and InSe had the right sign and were 33% too small, but are too few for a test. No shift at a vacancy or a hydride was checked.", "series": "XPS shifts: added H atoms in amorphous In–Zn oxide (In:Zn = 1:1)", "cell": {"name": "cell 6, site 116", "atoms_with_no_defect": "In36 Zn36 O90", "side_Å": 12.78, "film's_density_g/cm³": 6.32}, "charge": "−1", "hydrogen_is": "H on metal", "atoms_within_4_Å_of_the_defect_or_described_below,_by_their_numbers_in_this_cell,_xyz_in_Å": "H 162: 0.00 0.00 0.00; In 10: 1.29 1.29 0.07; In 14: -0.41 -1.79 0.27; O 147: -2.28 -0.43 -0.47; O 118: 1.46 0.36 -2.09; O 72: 0.02 1.88 1.80; O 87: 2.52 -0.14 1.14; O 151: -0.22 -1.60 2.37; Zn 58: -0.57 0.27 2.82; O 77: -0.51 -2.30 -1.78; O 116: 1.60 -2.51 -0.10; Zn 64: 1.37 -1.62 -2.11; Zn 57: -2.35 0.76 -1.98; O 137: 0.73 3.22 -0.48; Zn 44: 1.78 -1.44 2.53; O 114: -0.98 1.90 -2.83; Zn 36: -2.32 -1.86 -1.96; Zn 48: 3.29 -1.49 -0.03; In 18: -3.51 -0.04 1.20; Zn 43: 0.45 0.74 -3.73; O 76: -2.47 0.77 2.90; Zn 62: -0.66 3.66 1.17; O 91: -1.64 -3.50 0.74", "about_this_form": ["This form came from a search for H on metal, which usually isn't the lowest at this charge: in r²SCAN a hydroxyl beside a metal–metal bond is often lower."], "atoms": [{"line": "O 1s of atom 147", "is": "the most changed O within 4 Å", "neighbours_(and_how_many_O_each_metal_has)": "Zn at 1.92 Å (4 O), Zn at 2.07 Å (4 O), In at 2.11 Å (5 O), In at 2.43 Å (5 O)", "from_the_defect_Å": 2.37, "in_the_perfect_film": "Zn at 1.97 Å (4 O), In at 2.16 Å (5 O), Zn at 2.22 Å (4 O), In at 2.27 Å (5 O)", "moved_from_there_Å": 0.33, "initial-state_shift_in_r²SCAN_eV": -0.03, "of_which_the_change_from_the_perfect_film_eV": -0.47, "shift_with_the_hole_eV": {"r²SCAN": -0.07, "LAK": -0.06, "HSE06": -0.07}}, {"line": "In 3d of atom 10", "is": "the nearest metal to an H on metal", "neighbours": "O at 2.08, 2.17, 2.22, 2.34 and 2.36 Å; H at 1.83 Å; nearest metal Zn at 2.91 Å", "from_the_defect_Å": 1.83, "in_the_perfect_film": "O at 2.06, 2.13, 2.14, 2.23 and 2.26 Å; nearest metal Zn at 2.86 Å", "moved_from_there_Å": 0.15, "initial-state_shift_in_r²SCAN_eV": 0.0, "of_which_the_change_from_the_perfect_film_eV": -0.21, "shift_with_the_hole_eV": {"r²SCAN": -0.22, "LAK": -0.24, "HSE06": -0.23}}], "other_atoms_within_4_Å": {"columns": "the atom (and its neighbours), its distance from the defect in Å, its initial-state shift in r²SCAN, and the change in that from the perfect film, in eV", "rows": ["In 14 (5 O and 1 H, was 5 O) 1.85 -0.19 -0.27", "O 118 (InZn3) 2.57 -0.13 -0.40", "O 72 (In2Zn2) 2.60 -0.49 -0.28", "O 87 (InZn3) 2.77 -0.10 -0.24", "O 151 (In2Zn2, was InZn2) 2.86 -0.03 -0.11", "Zn 58 (4 O) 2.89 -0.18 0.07", "O 77 (InZn3) 2.95 -0.33 -0.24", "O 116 (In2Zn2) 2.98 -0.56 -0.13", "Zn 64 (5 O) 3.00 -0.14 -0.06", "Zn 57 (4 O) 3.16 0.53 -0.14", "O 137 (In2Zn2) 3.34 -0.46 -0.09", "Zn 44 (4 O) 3.41 0.14 0.02", "O 114 (InZn3) 3.55 0.32 -0.01", "Zn 36 (4 O) 3.56 -0.07 -0.27", "Zn 48 (4 O) 3.62 0.00 -0.09", "In 18 (5 O) 3.71 0.23 -0.09", "Zn 43 (4 O) 3.83 0.24 -0.16", "O 76 (In3Zn) 3.89 0.38 -0.02", "Zn 62 (5 O) 3.90 -0.43 -0.01", "O 91 (In3Zn) 3.93 0.14 -0.12"]}, "initial-state_shifts_in_r²SCAN_of_the_cell's_90_O": {"mean_change_from_the_perfect_film_of_the_11_within_4_Å_eV": -0.19, "greatest_eV": {"here": 0.5, "at_the_same_sites_in_the_perfect_film": 0.5}, "number_over_+0.8_eV": {"here": 0, "at_the_same_sites_in_the_perfect_film": 0}}, "rough_addition_to_the_shifts_beside_the_defect_if_it_were_alone,_with_no_background_or_free_carriers,_as_a_point_charge_in_the_film's_calculated_static_permittivity_eV": -0.18, "mean_seconds_for_one_hole_on_16_vCPUs,_with_the_last_two_starting_from_r²SCAN's_orbitals": {"the start in PBEsol": 174, "r²SCAN": 424, "LAK": 456, "HSE06": 2005}, "run_times": ["r²SCAN ground state, with core levels and field gradients, in VASP, 2 runs (162 to 163 atoms): 500 to 517 s each on 16 vCPUs (Intel Xeon).", "single points with a core hole in r²SCAN, then LAK, then HSE06, in VASP, 2 runs (163 atoms): 2,216 to 3,903 s each on 16 vCPUs (Intel Xeon).", "LAK ground state, with core levels and field gradients, in VASP (163 atoms): 410 s on 16 vCPUs (AMD EPYC).", "HSE06 ground state, with core levels and field gradients, in VASP (163 atoms): 1,830 s on 16 vCPUs (Intel Xeon)."]}